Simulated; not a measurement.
{"material": "amorphous Si₇₉La₂₁ oxynitride with 21% N", "family": "silicate glasses and oxynitrides", "design": {"base": "Si", "second": "La", "second_percent": 21, "third": null, "third_percent": 0, "fourth": null, "fourth_percent": 0, "nitrogen": 21}, "nominal_atomic_percent": {"La": 7.74, "N": 13.26, "O": 49.9, "Si": 29.1}, "method": "The learned potential PET-MAD-S 1.6 cooled 6 melts of about 100 atoms (starting temperature 4000 to 4400 K) at 88 to 97 K/ps, with its pressure corrected to DFT's, to 45% of their starting temperature, and then to 300 K in a few ps. r²SCAN+rVV10 then relaxed each glass's atoms and volume at 0 K. Springs kept the hot anions from pairing. So fast a quench leaves more disorder than a real glass has, and the composition may really crystallise or unmix. VASP then calculated the cells in r²SCAN+rVV10 at one k-point, without spin. A cell counts as relaxed if no force is over 0.15 eV/Å. A learned potential proposes how the ions follow a strain or a field, and directions in which it slides are pinned. That can leave one cell's modulus a fifth too high. The moduli are Voigt's averages, an upper bound. Neighbours are counted within 1.32 times the cation's usual distance to its three nearest anions, and their means are over the cations. The mean bond length averages each kind of bond's median. The formation energy is from the elements' crystals and molecules, whose runs had their own cutoff and k-meshes, with no correction. ε∞ and the Born charges are plain r²SCAN's. The spectrum is VASP's r²SCAN+U, with a U of 3 eV on La's 4f shell, in Dudarev's form. It is of independent electrons on a 2×2×2 mesh, with the empty bands raised by HSE06's shift from r²SCAN+U's levels. Tauc's line is fitted where α is 30,000 to 200,000 per cm, and no gap is given where it ends well below the cells' lowest transitions. The index is at 633 nm, from ε∞ in a finite field, with that spectrum's dispersion.", "check_against_measurements": {"summary": "Against measurements on dense films and bulk glasses of oxides and oxynitrides, this method's mean error, and its root-mean-square error in a change, were: density 1% low and 5% (45 cases); Young's modulus 18% low and 21% (29 cases); index 1% high and 3% (34 cases); dielectric constant κ 3% low and 37% (76 cases); Tauc gap 13% low and 23% (31 cases, and 1 with no value). Over amorphous materials of all sorts, they were 1% high and 2% for 50 bond lengths, and 1% high and 13% for 53 coordination numbers. No formation energy or thermal conductivity was compared. Those cases had no U on La, so the Tauc gap and the index with it haven't been compared with measurements.", "properties": {"density": {"bar": "met", "least_change_taken_as_resolved": "12%"}, "Young's modulus": {"bar": "missed, with an error in a change of 21% (23% among films), against a bar of 11% and 64% for predicting no change", "least_change_taken_as_resolved": "26%"}, "refractive index": {"bar": "missed, with an error in a change of 4.1% among films, against a bar of 3.5% and 19% for predicting no change", "least_change_taken_as_resolved": "7%"}, "dielectric constant κ": {"bar": "missed, with an error in a change of 37% (45% among films), against a bar of 15% and 90% for predicting no change", "least_change_taken_as_resolved": "57%"}, "Tauc gap": {"bar": "missed, with an error in a change of 23%, against a bar of 9% and 39% for predicting no change", "least_change_taken_as_resolved": "26%"}, "mean bond length": {"bar": "missed, with an error in a change of 2.7% among films, against a bar of 2% and 22% for predicting no change", "least_change_taken_as_resolved": "4%"}, "mean coordination number": {"bar": "missed, with an error in a change of 13% (15% among films), against a bar of 10% and 69% for predicting no change", "least_change_taken_as_resolved": "17%"}}}, "density_g_per_cm3": {"mean": 3.582, "standard_error": 0.052, "cells": 6}, "youngs_modulus_gpa": {"mean": 97.494, "standard_error": 4.059, "cells": 6}, "refractive_index": {"mean": 1.767, "standard_error": 0.012, "cells": 4}, "static_dielectric_constant": {"mean": 9.78, "standard_error": 0.463, "cells": 4}, "tauc_gap_ev": {"mean": 5.223, "standard_error": 0.082, "cells": 4}, "mean_coordination": {"mean": 4.638, "standard_error": 0.033, "cells": 6}, "mean_bond_length_angstrom": {"mean": 1.933, "standard_error": 0.011, "cells": 6}, "formation_energy_ev_per_atom": {"mean": -2.703, "standard_error": 0.013, "cells": 6}, "reuss_lower_bound_on_youngs_modulus_gpa": 84.532, "neighbours": {"La": {"N": {"number": 1.304, "median_distance_angstrom": 2.598}, "O": {"number": 5.609, "median_distance_angstrom": 2.534}}, "N": {"La": {"number": 0.75, "median_distance_angstrom": 2.598}, "Si": {"number": 2.525, "median_distance_angstrom": 1.718}}, "O": {"La": {"number": 0.863, "median_distance_angstrom": 2.534}, "Si": {"number": 1.689, "median_distance_angstrom": 1.633}}, "Si": {"N": {"number": 1.154, "median_distance_angstrom": 1.718}, "O": {"number": 2.886, "median_distance_angstrom": 1.633}}}, "spectrum": {"note": "Near and below the gap it includes the defect states that so fast a quench leaves.", "photon_energy_ev": [4.2, 4.7, 5.2, 5.7, 6.2, 6.7, 7.2, 7.7, 8.2], "epsilon_2": [0.0, 0.003, 0.03, 0.101, 0.302, 0.622, 1.055, 1.546, 2.022]}, "notes_on_the_results": {"remarks": ["HSE06's highest filled and lowest empty levels at Γ, which may be a defect's, lie 4.58, 4.84, 4.35, 5.26 eV apart in the cells. It puts the six levels on each side of the gap 1.04 eV further apart, on average, than r²SCAN+U does.", "Tauc's line is fitted to the cells' mean r²SCAN+U spectrum of independent electrons, raised by that much, where α is 30,000 to 200,000 cm⁻¹. α first reaches 10,000 cm⁻¹ at 5.45 eV and 100,000 cm⁻¹ at 6.70 eV.", "The cells' own indices are 1.768, 1.732, 1.777, 1.790, and those cells' mean density is 3.632 g/cm³."]}, "run_times": ["melt and quench on the learned potential PET-MAD-S 1.6 (with VASP's single points, to correct its pressure), 6 runs (95 to 103 atoms): 5,877 to 8,955 s each on 4 vCPUs (AMD EPYC).", "r²SCAN+rVV10 relaxation in VASP, 6 runs (95 to 103 atoms): 268 to 1,164 s each on 16 vCPUs (AMD EPYC, Intel Xeon).", "r²SCAN response to a field in VASP, 4 runs (95 to 103 atoms): 1,688 to 2,919 s each on 16 vCPUs (AMD EPYC).", "r²SCAN+rVV10 force constants in VASP, 4 runs (95 to 103 atoms): 593 to 1,526 s each on 16 vCPUs (AMD EPYC, Intel Xeon).", "r²SCAN+rVV10 elastic constants in VASP, 6 runs (95 to 103 atoms): 773 to 1,616 s each on 16 vCPUs (AMD EPYC, Intel Xeon).", "HSE06 levels in VASP, 4 runs (95 to 103 atoms): 157 to 369 s each on 16 vCPUs (AMD EPYC, Intel Xeon).", "r²SCAN response to a field in VASP (again, by damped steps, as the Born charges had missed their sum rule) (98 atoms): 2,802 s on 16 vCPUs (AMD EPYC).", "r²SCAN+U levels in VASP, 4 runs (95 to 103 atoms): 144 to 195 s each on 4 vCPUs (AMD EPYC, Intel Xeon).", "r²SCAN+U optical spectrum in VASP, 4 runs (95 to 103 atoms): 647 to 896 s each on 16 vCPUs (AMD EPYC, Intel Xeon)."]}